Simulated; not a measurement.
{"formula": "Y6BS5", "space_group": "C2/m", "property": "Bader charges", "method": {"name": "r²SCAN, with Bader's analysis of the density", "program": "our DFT code", "known_error": "In our tests on over 100 crystals, our DFT code's and VASP's mean charges of an element differed by 0.01 e in the median, and by about 0.3 e at most, in perchlorates, where our DFT code's match a calculation with all the electrons."}, "notes": ["A Bader charge is not an oxidation state: in a salt it's usually smaller, and in an alloy it also counts how the atoms share the space.", "Our own script averages the atoms' charges, and gives any maximum of the density on a bond between two like atoms of a non-metal or metalloid to those atoms.", "Electrons between the atoms, as in an electride, count as an atom's unless the density has a maximum there."], "structure": {"cell": {"a": 6.765, "b": 11.708, "c": 6.764, "beta": 109.45}, "sites": [["Y", "4i", 0.2328, 0, 0.7637], ["Y", "8j", 0.2343, 0.156, 0.2355], ["B", "2a", 0, 0, 0], ["S", "2d", 0, 0.5, 0.5], ["S", "4g", 0, 0.3338, 0], ["S", "4h", 0, 0.1716, 0.5]], "relaxed_in": "r²SCAN", "starting_structure": "a calculated one from the Alexandria database"}, "values": {"mean_charges_e": {"Y": 1.76, "B": -2.5, "S": -1.61}, "mean_basin_volumes_Å3": {"Y": 15.2, "B": 25.0, "S": 27.2}}, "ground_state": {"method": "r²SCAN", "program": "our DFT code", "energy_above_hull_meV_per_atom": 0, "magnetic_order": "none"}, "run_times": {"this_property": ["Our DFT code, r²SCAN single point with Bader charges (12 atoms, 360 k-points): 15 s on 16 vCPUs (AMD EPYC)."]}}